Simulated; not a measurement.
{"formula": "Ba2MgIn2P4", "space_group": "C2/m", "property": "effective masses", "method": {"name": "r²SCAN+rVV10 without spin–orbit coupling or phonons, as the bare bands' conductivity masses, averaged over each edge's carriers at 300 K", "program": "The DFT code and BoltzTraP2 26.3.1", "known_error": "In our tests against HSE06 with spin–orbit coupling, r²SCAN's mean masses were 8% off for the electrons of 12 semiconductors and 13% off for the holes of nine, which were mostly too light."}, "notes": ["A carrier's mass is the harmonic mean over directions.", "The distance to the next band is the least at one k-point, among the states within 0.1 eV of the edge.", "Coordinates of k are in the reciprocal axes of the conventional cell."], "caution": "The crystal's structure or ground state is in some doubt; see the notes after the results.", "structure": {"cell": {"a": 16.054, "b": 4.069, "c": 7.398, "beta": 107.67}, "sites": [["Ba", "4i", 0.1194, 0, 0.5413], ["Mg", "2a", 0, 0, 0], ["In", "4i", 0.3354, 0, 0.9997], ["P", "4i", 0.2212, 0, 0.2142], ["P", "4i", 0.4848, 0, 0.2342]], "relaxed_in": "r²SCAN+rVV10", "starting_structure": "a calculated one from the Alexandria database"}, "values": {"electron_mass_mₑ": 0.42, "electron_masses_by_direction_mₑ": {"along b": 0.29, "at 28° from the normal to the ab plane": 0.31, "at 7° from [10−1]": 1.9}, "electron_density_of_states_mass_mₑ": 0.75, "effective_density_of_conduction_states_at_300_K_per_cm3": 1.6e+19, "conduction_bottom_at": "zone-boundary point k = (1, 0, −0.5)", "distance_to_the_next_conduction_band_eV": 0.31, "hole_mass_mₑ": 0.66, "hole_masses_by_direction_mₑ": {"at 3° from c": 0.24, "along b": 4.4, "at 3° from the normal to the bc plane": 5.8}, "hole_density_of_states_mass_mₑ": 2.7, "effective_density_of_valence_states_at_300_K_per_cm3": 1.1e+20, "valence_top_at": "near k = (0, 0.37, 0)", "distance_to_the_next_valence_band_eV": 1.12}, "ground_state": {"method": "r²SCAN+rVV10", "program": "dft", "energy_above_hull_meV_per_atom": 71, "magnetic_order": "none"}, "notes_on_the_results": {"notes": ["The remaining notes are on the crystal's structure and ground state.", "At its size, the gap in r²SCAN+rVV10 is typically 20 to 40% too narrow, by our tests, and can be under half the real one."]}, "run_times": {"this_property": ["r²SCAN+rVV10 single point with band energies, 5 runs (9 atoms, 120 k-points): from 8 s (bands at 69 k-points) to 16 s (bands at 320 k-points) on 16 vCPUs (AMD EPYC), summing to 59 s.", "r²SCAN+rVV10 single point with band energies (9 atoms, 120 k-points, bands at 1 k-point): 12 s on 4 vCPUs (AMD EPYC).", "BoltzTraP2, band interpolation and Boltzmann transport (9 atoms, 3 bands, 562 irreducible k-points): 4 s on 4 vCPUs (AMD EPYC).", "Together these used 17 vCPU-minutes."]}}